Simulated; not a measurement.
{"formula": "TaV2", "space_group": "Fd-3m", "property": "the elastic constants, and the bulk, shear and Young's moduli", "method": {"name": "small strains, starting from the crystal as relaxed in r²SCAN", "program": "our DFT code", "run_in": "r²SCAN", "as_run": ["Our DFT code strained the relaxed crystal, in r²SCAN."], "in_general": "The cell is strained slightly along each independent direction, its atoms are relaxed, and the elastic constants are read from the stresses, in the ground state's own method and magnetic order. The moduli are Hill's means for a dense polycrystal at 0 K. They say how a perfect crystal gives at first, and nothing of when it yields or breaks. Our DFT code, VASP or ABINIT gives the forces and stresses, and our own scripts fit the constants to them. Outside our DFT code they also relax the atoms, and they correct VASP's stress for its cutoff."}, "notes": ["Our DFT code strained the relaxed crystal, in r²SCAN."], "values": {"bulk_modulus_in_GPa": 208, "shear_modulus_in_GPa": 32, "Young's_modulus_in_GPa": 91}, "structure": {"origin_choice": 2, "cell": {"a": 7.099}, "sites": [["Ta", "8a", 0.125, 0.125, 0.125], ["V", "16d", 0.5, 0.5, 0.5]], "relaxed_in": "r²SCAN", "starting_structure": "a measured one from the Crystallography Open Database"}, "notes_on_the_results": {"notes": ["Elastic constants in GPa (atoms relaxed under strains of about 2%): C₁₁ = 268, C₁₂ = 179, C₄₄ = 25.6.", "A polycrystal, by Hill's mean: bulk modulus 208 GPa, shear modulus 32.0 GPa, Young's modulus 91.4 GPa, Poisson's ratio 0.43."]}, "run_times": {"this_calculation": ["Our DFT code, r²SCAN relaxation in a fixed cell for the elastic constants, 2 runs (6 atoms, 14×14×14 k-mesh, 3 steps): 24 to 69 s each on 16 vCPUs."]}}